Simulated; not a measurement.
{"formula": "YGa", "space_group": "Cmcm", "property": "relaxed structure and ground state", "method": {"name": "BEEF-vdW", "program": "VASP 6.6.1", "in_general": "The crystal is relaxed with density functional theory in VASP, a plane-wave PAW code, using BEEF-vdW, a nonlocal van der Waals functional that was trained on molecules, solids and surfaces, with spin. DFT starts from a learned potential's guess (PET-MAD or PET-OMat) where that lies near the starting structure, and from the starting structure too where the guess goes far. A few collinear magnetic orders are tried wherever a moment survives, and the relaxation keeps the starting symmetry unless such an order lowers it. All this is at 0 K, for perfectly ordered crystals, without zero-point energy, spin–orbit coupling or a Hubbard U. VASP gives the energies, forces and stresses, and our own optimiser moves the atoms and the cell, with the stress corrected for the finite cutoff."}, "structure": {"cell": {"a": 4.357, "b": 10.939, "c": 4.072}, "sites": [["Y", "4c", 0, 0.1395, 0.25], ["Ga", "4c", 0, 0.4224, 0.25]], "relaxed_in": "BEEF-vdW", "starting_structure": "a measured one from the Crystallography Open Database", "before_relaxation": {"space_group": "Cmcm", "cell": {"a": 4.302, "b": 10.86, "c": 4.073}, "sites": [["Y", "4c", 0, 0.138, 0.25], ["Ga", "4c", 0, 0.417, 0.25]]}}, "values": {"volume_Å3_per_atom": 24.26, "density_g_per_cm3": 5.43, "formation_energy_eV_per_atom": -0.649, "band_gap_eV": 0.0, "magnetic_order": "none"}, "measured": ["Measured at an unlisted temperature: a = 4.302 Å, b = 10.860 Å and c = 4.073 Å (Schob and Parthé, Acta Crystallographica 19, 214, 1965; COD 2310244). The relaxed volume is 2.0% larger. In the measured cell, the relaxed fractional coordinates put every atom within 0.06 Å of its measured place."], "notes_on_the_results": {"notes": ["Relaxed YGa: space group Cmcm, 4 atoms in the primitive cell, 24.26 Å³ per atom, 5.43 g/cm³", "Neighbours: Y has 7 Ga (4 at 3.06, 1 at 3.09 and 2 at 3.22 Å) and 6 Y (2 at 3.67 and 4 at 3.84 Å). Ga has 2 Ga at 2.65 Å (100° apart) and 7 Y (4 at 3.06, 1 at 3.09 and 2 at 3.22 Å).", "Formation energy: −0.649 eV per atom, from hcp Y (space group P6_3/mmc) and α-Ga (space group Cmce).", "Magnetism: no moments. No lower state came from starting with parallel or opposed spins.", "Band gap (BEEF-vdW): none, so it is a metal. The density of states at the Fermi level, averaged over about 0.1 eV, is 0.93 per eV per atom."]}, "run_times": {"this_calculation": ["VASP, BEEF-vdW single point, 9 runs (light settings): from 34 s (4 atoms, 75 k-points, spin-polarised) to 2.6 min (8 atoms, 120 k-points, spin-polarised) on 16 vCPUs, summing to 14 min.", "The learned potential PET-OMat, finite-difference Hessian to precondition DFT's relaxation, 2 runs (4 atoms): 7 to 9 s each on 4 vCPUs (Intel Xeon).", "VASP, BEEF-vdW relaxation, 2 runs (4 atoms): 3.3 min (200 k-points, 4 steps) and 11 min (1,120 k-points, 3 steps) on 16 vCPUs.", "VASP, BEEF-vdW single point with band energies (4 atoms, 480 k-points, bands at 214 k-points): 89 s on 16 vCPUs (AMD EPYC).", "Together these used 7.8 vCPU-hours."]}}